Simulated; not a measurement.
{"formula": "Ca3Pt4Cd8", "space_group": "Fm-3m", "property": "orbital make-up of the electronic states", "method": {"name": "r²SCAN, with Löwdin's projections of the states", "program": "our DFT code", "known_error": "In our tests on 61 crystals, our DFT code and VASP agreed within 0.05 eV on a centre and 1 point on a share nine times in ten, but another choice of orbitals often changes a share by 10 to 60% of itself, and typically moves a centre by 0.1 eV, or by 0.3 for an early metal's d and 0.7 for a metal's p."}, "notes": ["Our DFT code projects the states on free atoms' orbitals, made orthogonal by Löwdin's method, and our own script averages over energy, so counts and shares are approximate.", "A shell's centre is the mean energy of the middle 80% of its filled states, over all its element's atoms, and its marks are the means around their 10% and 90% points. Its count includes its share of the bonds, so a formally empty shell has one too.", "In our tests against measurement (in arXiv:1505.05245 and arXiv:2007.11150), r²SCAN put the d states of Zn and Cd 1.6 to 3.2 eV too high.", "Energies are from the Fermi level, and states are counted down to −12 eV, or −17 for Cd 4d. A shell may have gaps between its marks, so its centre is a mean and needn't be a level. Weight in a distant band can pull a mark far out, and the centre too.", "Densities of states are of both spins, and are converged to about 5%, except beside narrow peaks and in dips. Those at the Fermi level are averaged over about 0.1 eV, so beside a steep edge they take in its tail.", "The empty d shell of Ca is projected on for the shares, and not for the counts.", "The d shell of Ca is wide enough to take in part of the neighbours' states, so its weight at the Fermi level can be too high.", "These states are calculated without spin–orbit coupling, which would split Pt 5d."], "caution": "Some of these results are doubtful; see the notes after them.", "structure": {"cell": {"a": 13.548}, "sites": [["Ca", "24e", 0.212, 0, 0], ["Pt", "4a", 0, 0, 0], ["Pt", "4b", 0.5, 0.5, 0.5], ["Pt", "24d", 0, 0.25, 0.25], ["Cd", "32f", 0.1649, 0.1649, 0.1649], ["Cd", "32f", 0.3806, 0.3806, 0.3806]], "relaxed_in": "r²SCAN", "starting_structure": "a measured one from the Crystallography Open Database"}, "values": {"filled_shells": {"Pt 5d": {"electrons_per_atom": 9.5, "centre_eV": -2.95, "lower_mark_eV": -4.1, "upper_mark_eV": -2.1}, "Cd 4d": {"electrons_per_atom": 10.0, "centre_eV": -9.14, "lower_mark_eV": -9.6, "upper_mark_eV": -8.7}}, "states_at_the_fermi_level_per_eV_per_atom": 0.45, "mean_states_per_eV_per_atom_in_ranges_from_the_fermi_level": {"−1.5 to 0 eV": 0.35, "−0.3 to 0 eV": 0.42, "0 to 0.3 eV": 0.37, "0 to 1.5 eV": 0.38}, "shares_at_the_fermi_level_percent": {"Ca 3d": 23, "Pt 5d": 13, "Cd 4d": 1, "the rest": 63}, "states_at_the_fermi_level_per_eV_per_atom_of_its_element": {"Ca 3d": 0.51, "Pt 5d": 0.22, "Cd 4d": 0.009}}, "ground_state": {"method": "r²SCAN", "program": "our DFT code", "energy_above_hull_meV_per_atom": 9, "magnetic_order": "none"}, "notes_on_the_results": {"notes": ["Within 1.5 eV of the Fermi level the density of states, per eV and atom and averaged over about 0.1 eV, is highest (0.46) at the upper end of that range. Within 1.5 eV of the Fermi level it is lowest (0.26) at the lower end of that range.", "The rest of the states lies in shells that aren't named, such as most elements' outer s, or in no orbital, as between the atoms. At the Fermi level it is so large that the named shells are a poor description. Most metals' empty p shells aren't projected on, so their neighbours' counts and shares take in part of that weight."]}, "run_times": {"this_property": ["Our DFT code, r²SCAN single point with density of states, 2 runs (30 atoms, 5×5×5 k-mesh, 9×9×9 k-mesh for the density of states): 39 to 48 s each on 16 vCPUs (AMD EPYC).", "Of these, the runs added for the analysis of the shells (methods run: r²SCAN) used 13 vCPU-minutes.", "Of these, the runs added for the analysis of the Fermi level (methods run: r²SCAN) used 10 vCPU-minutes.", "A calculation may also rest on runs that weren't added for it."]}}